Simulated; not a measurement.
{"formula": "ZrNiIn", "space_group": "P-62m", "property": "electric field gradients and quadrupole couplings", "method": {"name": "r²SCAN", "program": "our DFT code", "known_error": "In our tests on 74 crystals, 83 quadrupole couplings of various elements lay typically 10% from the measured ones, and within 25% four times in five, though small ones can be far off."}, "notes": ["The gradients are for atoms at rest. Vzz is the tensor's principal value of largest size. A coupling is the size of eQVzz/h, for the isotope's tabulated quadrupole moment Q (Stone, IAEA, INDC(NDS)-0833, 2021). A site's number counts its element's sites in the structure's order.", "Spin–orbit coupling is left out, which can move the gradients at and beside In. In our tests it moved some heavy elements' by next to nothing, and Bi's in Bi₂Se₃ by over half."], "caution": "Some of these results are doubtful; see the notes after them.", "structure": {"cell": {"a": 7.199, "c": 3.541}, "sites": [["Zr", "3f", 0.4032, 0, 0], ["Ni", "1a", 0, 0, 0], ["Ni", "2d", "1/3", "2/3", 0.5], ["In", "3g", 0.7377, 0, 0.5]], "relaxed_in": "r²SCAN", "starting_structure": "a calculated one from the Alexandria database"}, "values": {"sites": {"Zr": {"Vzz_1e21_V_per_m2": 3.11, "asymmetry": 0.41, "isotope": "91Zr", "quadrupole_coupling_size_MHz": 13.2, "highest_NQR_line_MHz": 3.86}, "Ni1": {"Vzz_1e21_V_per_m2": 1.91, "asymmetry": 0.0, "isotope": "61Ni", "quadrupole_coupling_size_MHz": 7.5, "highest_NQR_line_MHz": 3.75}, "Ni2": {"Vzz_1e21_V_per_m2": 3.55, "asymmetry": 0.0, "isotope": "61Ni", "quadrupole_coupling_size_MHz": 13.9, "highest_NQR_line_MHz": 6.96}, "In": {"Vzz_1e21_V_per_m2": 5.21, "asymmetry": 0.82, "Vzz_axis": "along c", "isotope": "115In", "quadrupole_coupling_size_MHz": 97.2, "highest_NQR_line_MHz": 15.3}}}, "ground_state": {"method": "r²SCAN", "program": "our DFT code", "energy_above_hull_meV_per_atom": 12, "magnetic_order": "none"}, "notes_on_the_results": {"notes": ["By Löwdin's projections, In's p orbital along the axis of Vzz holds 0.83 electrons, and the two across it 0.91 each on average. These counts move charge from anions to cations, so they compare only between sites with like neighbours, and to about 0.03 electron. In our tests an imbalance of under 0.2 electron followed the gradient poorly.", "The gradient at Ni1 and Ni2 is less sure than the known error says. In our repeats of gradients over 0.3 × 10²¹ V/m² that passed our other checks, our DFT code's and VASP's sizes differed by over a quarter at 17 of 48 sites of Ni and 12 of 44 of Ir, against 4% of all others.", "At Zr, Ni1 and Ni2, a coarser mesh of k-points may change the gradient by up to a quarter, or by 0.04 × 10²¹ V/m² where it is small.", "Where the asymmetry is near 1, Vzz's sign and axis say little.", "The remaining notes are on the crystal's structure and ground state.", "The crystal lies 12 meV per atom above another structure of this formula, one from Alexandria in space group Pmma."]}, "run_times": {"this_property": ["Our DFT code, r²SCAN single point with electric field gradients (9 atoms, 3,312 k-points): 24 s on 16 vCPUs (AMD EPYC).", "Our DFT code, r²SCAN single point with electric field gradients (9 atoms, 1,458 k-points): 40 s on 4 vCPUs (AMD EPYC).", "Our DFT code, r²SCAN single point (9 atoms, 686 k-points): 38 s on 4 vCPUs (AMD EPYC).", "Together these used 12 vCPU-minutes."]}}